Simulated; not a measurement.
{"formula": "BaFe2(PO4)2", "space_group": "P1", "property": "pair of antisites", "of": {"defect": "Ba and Fe on each other's sites", "charge": 0}, "method": {"name": "r²SCAN+U (U = 2.5 eV on Fe) supercell, relaxed in a fixed cell", "program": "dft", "known_error": "It wasn't checked against measurement; in our tests larger cells changed it by up to 0.52 eV, and may change it by more where the two atoms aren't neighbours or leave their sites."}, "notes": ["Only the neutral defect was calculated, though in a crystal with a gap a charged one may cost less.", "An element's sites are numbered in the order in which the structure lists them.", "The remaining notes are on the crystal's structure and ground state.", "In our tests on oxides, the gap in r²SCAN with a U missed measured ones by 0.5 eV on average, and was about as often too wide as too narrow.", "r²SCAN+U can choose the wrong magnetic order, or give one to a crystal that really has none.", "With a U, an order of the d orbitals can distort a crystal far more than it really does."], "structure": {"cell": {"a": 4.882, "b": 4.887, "c": 8.27, "alpha": 73.25, "beta": 73.7, "gamma": 60.16}, "sites": [["Ba", "1a", 0, 0, 0], ["Fe", "1a", 0.1728, 0.1665, 0.4898], ["Fe", "1a", 0.8265, 0.8405, 0.5106], ["P", "1a", 0.4232, 0.4301, 0.7279], ["P", "1a", 0.5822, 0.5792, 0.2728], ["O", "1a", 0.1552, 0.4438, 0.6528], ["O", "1a", 0.2579, 0.853, 0.3394], ["O", "1a", 0.3497, 0.3614, 0.9215], ["O", "1a", 0.4347, 0.7567, 0.6679], ["O", "1a", 0.5769, 0.2495, 0.3419], ["O", "1a", 0.6369, 0.6411, 0.0791], ["O", "1a", 0.7536, 0.1609, 0.665], ["O", "1a", 0.8579, 0.5733, 0.3352]], "relaxed_in": "r²SCAN+U (U = 2.5 eV on Fe)", "starting_structure": "a calculated one from the Materials Project"}, "values": {"energy_to_exchange_two_nearby_atoms_eV": null}, "ground_state": {"method": "r²SCAN+U", "program": "dft", "energy_above_hull_meV_per_atom": 0, "magnetic_order": "antiferromagnetic"}, "notes_on_the_results": {"notes": ["Its energy isn't settled. It changes how the orbitals are filled over 5.2 Å away, so the supercell has left the crystal's state. In a supercell of 130 atoms that repeats every 10.9 Å, the calculation gave 5.22 eV for the exchange of Ba–Fe1 (3.98 Å). The swap is set against the supercell relaxed without it, which lies 0.05 eV under the undistorted crystal. A lone swap's energy in this crystal may be very different, so nothing here counts as a value. A learned potential (PET-OMat) gave DFT its first guess.", "The remaining notes are on the crystal's structure and ground state.", "The crystal's relaxation began in space group R-3 with 13 atoms in the primitive cell, and didn't keep that symmetry."]}, "run_times": {"this_property": ["The learned potential PET-OMat, relaxations of a supercell with an antisite pair (130 atoms, 2 defect positions): 4.5 min on 16 vCPUs (AMD EPYC).", "r²SCAN+U relaxation in a fixed cell, 6 runs (130 atoms, 8 k-points, spin-polarised): from 12 min (7 steps) to 66 min (26 steps) on 16 vCPUs (Intel Xeon), summing to 3.6 h.", "r²SCAN+U single point, 11 runs (spin-polarised): from 16 s (26 atoms, 40 k-points) to 46 min (130 atoms, 18 k-points) on 16 vCPUs (Intel Xeon), summing to 2.1 h.", "Together these used 92 vCPU-hours.", "Its runs, timed or not, include those on the perfect crystal."]}}